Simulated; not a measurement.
{"property": "binding energies and charge levels of a defect pair", "host": "wurtzite ZnO", "formula": "ZnO", "space_group": "P6_3mc", "defect": "F on a site of O next to a vacancy of O", "symbol": "F_O–v_O", "method": "The defects' values and the gaps are calculated by DFT, and not measured. The main ones are the hybrid HSE06's, with PBE0's and r²SCAN's beside them where those were obtained. The program is the DFT code, a plane-wave PAW code, at 420 eV, with one mean-value k-point in each supercell. In every functional the cell is held at r²SCAN's lattice, and the host's sites and the distances between them are r²SCAN's. At each charge r²SCAN relaxed many starts in the small cell (sites, bonds made or broken, spins and random moves), and the best of those in the main cell. HSE06 then relaxed the best few at the charges that might be stable, with further starts where a carrier might settle on one atom. PBE0, whose gap is wider, relaxed HSE06's lowest states again. Charged cells have Kumagai and Oba's correction (Phys. Rev. B 89, 195205), by our own code, with the static permittivity. Band edges are the perfect crystal's in the same functional, a hybrid's from a coarse mesh plus r²SCAN's change to a fine one, and they aren't shifted to the measured gap. As a check of the size, r²SCAN's lowest structures were relaxed again in the large cell. There is no spin–orbit coupling, dispersion term or vibrational energy. Each run's spin is collinear and fixed. Open shells with no net spin were tried only on dangling bonds in a covalent crystal, or where some moments had turned over by themselves. Holes on separate anions were mostly tried only with parallel spins, so their net spin is undecided.", "known_error": "Against 60 measured levels of pairs, most of them in Si and none a deep one in an oxide, this method's HSE06 missed by 0.09 eV on average and by at most 0.42, so close levels or spins may be in the wrong order, and 14 of the 60 came out metastable or at or beyond a band's edge. Against 18 measured binding energies HSE06 missed by 0.21 eV on average and by at most 0.74, nearly always binding too strongly. Other functionals' values weren't checked against measurements. Levels in wide-gap oxides and nitrides are probably less sure, since they move with the share of exact exchange. The large cell moved about 95% of r²SCAN's levels and bindings by 0.09 eV or less, though it tends to move a layered host's further. Searching 61 defects again, with three times the random moves, found a lower state in HSE06 for 5 of them, by 0.2 to 0.5 eV, and at 7 of 183 stable charges.", "definitions": "The two parts are nearest neighbours of their kinds of site, and an interstitial lies beside its partner or on an atom beside it. A binding energy is the separate parts' energy less the pair's, so it's positive where they attract. At a fixed charge the parts share it in the cheapest way that their counted states allow, which may leave a hole (h⁺) or an electron (e⁻) to the crystal. At a given Fermi level each has its own stable charge, and electrons come and go at that level. A neutral defect is the lowest of its neutral state and its charged ones with their carriers given to the crystal, at the band's edge or self-trapped. Each charge has the lowest sites, shape and spin that were found for it, so a level may join states on unlike sites. Levels are thermodynamic. Stable charges, structures and unlabelled values are HSE06's. A level at or just beyond an edge is of a localised state, and may lie inside the real gap, above all where HSE06's is too narrow. Another functional's values are for the same charges, from its own valence band, and may lie outside its own gap. They're left out where no such state was obtained in it, or its lowest isn't counted. A state isn't counted if a carrier has over 30% of its weight spread on the far half of the atoms, so shallow, hydrogen-like levels are missing, and such a donor or acceptor shows as charged across the gap. Nor is one in which the host breaks down at an extreme charge, by joining its anions with more holes than the parts bring or by further atoms leaving their sites, though most that have a milder charge's shape do count, as do most pairs with v_O at +2. Such states weren't searched in full. A state's energy is its cell's less the perfect cell's, with its electrons exchanged at the valence band's top and no reservoir for its atoms. Its nearest atoms are in Å from its middle. An atom's moment is the spin in its share of the cell, which can be a neighbour's dangling bond's. A small v is a vacancy.", "notes_with_values_in_HSE06_unless_they_name_another_method": [], "band_gap_eV": {"HSE06": 2.53, "PBE0": 3.21, "r2SCAN": 1.24}, "binding_energies": {"at_fixed_charge": [{"reaction": "F_O(+1) + v_O(+2) → F_O–v_O(+3)", "binding_eV": {"HSE06": -0.82, "PBE0": -0.82, "r2SCAN": -0.8, "r2SCAN_in_the_large_cell": -0.82}}, {"reaction": "F_O(+1) + v_O(0) → F_O–v_O(+1)", "binding_eV": {"HSE06": 0.06, "PBE0": 0.06, "r2SCAN": 0.05, "r2SCAN_in_the_large_cell": 0.06}}], "by_fermi_level_in_HSE06": [{"fermi_level": "the valence band's top", "reaction": "F_O(+1) + v_O(+2) → F_O–v_O(+3)", "binding_eV": {"HSE06": -0.82}}, {"fermi_level": "mid-gap", "reaction": "F_O(+1) + v_O(+2) + 2 e⁻ → F_O–v_O(+1)", "binding_eV": {"HSE06": -0.67}}, {"fermi_level": "the conduction band's bottom", "reaction": "F_O(+1) + v_O(0) → F_O–v_O(+1)", "binding_eV": {"HSE06": 0.06}}], "between_neutral_defects_in_HSE06": {"binding_eV": {"HSE06": 0.06}, "with_their_carriers_in_the_crystal": ["F_O–v_O(+1)", "F_O(+1)"]}, "further_apart_in_r2SCAN": {"charge": 3, "about": "Some pairings beyond nearest neighbours, on the nearest pair's kinds of site, each relaxed once at its spin, with no search. A negative energy means that it's bound more strongly.", "pairings": [{"sites_apart_Å": 4.56, "energy_above_the_nearest_pair_eV": {"r2SCAN": -0.23}}, {"sites_apart_Å": 4.56, "energy_above_the_nearest_pair_eV": {"r2SCAN": -0.21}}, {"sites_apart_Å": 4.56, "energy_above_the_nearest_pair_eV": {"r2SCAN": -0.2}}, {"sites_apart_Å": 4.56, "energy_above_the_nearest_pair_eV": {"r2SCAN": -0.17}}]}}, "stable_charges_in_HSE06": [3, 1], "charge_transition_levels": [{"transition": "(+3/+1)", "above_valence_band_eV": {"HSE06": 1.19, "PBE0": 1.56, "r2SCAN": 0.25, "r2SCAN_in_the_large_cell": 0.23}, "below_conduction_band_in_HSE06_eV": 1.34}], "levels_of_metastable_charges_between": [{"transition": "(+3/+2)", "above_valence_band_eV": {"HSE06": 1.54, "r2SCAN": 0.59}, "below_conduction_band_in_HSE06_eV": 0.99}, {"transition": "(+2/+1)", "above_valence_band_eV": {"HSE06": 0.84, "r2SCAN": -0.09}, "below_conduction_band_in_HSE06_eV": 1.69}], "parts_alone": {"F_O": {"stable_charges_in_HSE06": [1], "charge_transition_levels": []}, "v_O": {"stable_charges_in_HSE06": [2, 0], "charge_transition_levels": [{"transition": "(+2/0)", "above_valence_band_eV": {"HSE06": 1.63, "PBE0": 2.0, "r2SCAN": 0.67, "r2SCAN_in_the_large_cell": 0.66}, "below_conduction_band_in_HSE06_eV": 0.9}], "levels_of_metastable_charges_between": [{"transition": "(+2/+1)", "above_valence_band_eV": {"HSE06": 1.9, "PBE0": 2.27, "r2SCAN": 0.96, "r2SCAN_in_the_large_cell": 0.95}, "below_conduction_band_in_HSE06_eV": 0.63}, {"transition": "(+1/0)", "above_valence_band_eV": {"HSE06": 1.36, "PBE0": 1.73, "r2SCAN": 0.39, "r2SCAN_in_the_large_cell": 0.38}, "below_conduction_band_in_HSE06_eV": 1.17}]}}, "states": [{"method": "HSE06", "charge": 3, "stable_for_fermi_levels_eV": [0.0, 1.19], "net_spin_μB": 0, "structure": "One F lies on a 4-fold site of O, with 4 Zn at 2.01 to 2.37 Å. A 4-fold site of O is empty, 3.17 Å from the F.", "energy_eV": {"HSE06": 322.819}, "of_which_Kumagai_Oba_correction_eV": 1.368, "nearest_atoms": ["F -0.81 -0.47 -1.28", "Zn 0.93 0.54 -1.44", "Zn -2.61 0.56 -0.66", "Zn -0.82 -2.54 -0.67", "Zn -0.86 -0.49 -3.65", "Zn 2.79 -0.69 2.05", "Zn -1.18 -0.69 2.06", "Zn 0.80 2.77 2.07"], "next_state_found": {"method": "HSE06", "higher_by_eV": {"HSE06": 0.11}, "net_spin_μB": 0, "structure": "One F lies on a 4-fold site of O, with 4 Zn at 2.04 to 2.27 Å. A 4-fold site of O is empty, 3.13 Å from the F."}}, {"method": "HSE06", "charge": 2, "stable_for_fermi_levels_eV": null, "net_spin_μB": 1, "structure": "One F lies on a 4-fold site of O, with 4 Zn at 2.15 to 2.19 Å. A 4-fold site of O is empty, 3.17 Å from the F. Its largest moments, in μB, are 0.27 on Zn, 0.13 on Zn and 0.13 on Zn.", "energy_eV": {"HSE06": 324.359}, "of_which_Kumagai_Oba_correction_eV": 0.613}, {"method": "HSE06", "charge": 1, "stable_for_fermi_levels_eV": [1.19, 2.53], "net_spin_μB": 0, "structure": "One F lies on a 4-fold site of O, with 4 Zn at 2.14 to 2.33 Å. A 4-fold site of O is empty, 3.21 Å from the F.", "energy_eV": {"HSE06": 325.2}, "of_which_Kumagai_Oba_correction_eV": 0.142, "nearest_atoms": ["F -0.80 -0.46 1.31", "Zn -0.56 -0.32 -1.00", "Zn 0.79 2.16 -0.75", "Zn 2.27 -0.40 -0.75", "Zn 0.82 0.48 -3.22", "Zn 0.95 0.55 2.00", "Zn -0.81 -2.50 1.97", "Zn -2.57 0.55 1.97"]}], "search": {"charges_tried": [-1, 0, 1, 2, 3], "r2SCAN_relaxations_in_the_small_cell": 246, "r2SCAN_relaxations_in_the_main_cell": 15, "HSE06_relaxations": 6}, "host_crystal": {"lattice": "relaxed in r²SCAN", "primitive_cell_Å": ["3.2351 0.0000 0.0000", "-1.6176 2.8017 0.0000", "0.0000 0.0000 5.2112"], "atoms_Å": ["Zn 0.0000 1.8678 5.2096", "Zn 1.6176 0.9339 2.6040", "O 0.0000 1.8678 1.9767", "O 1.6176 0.9339 4.5823"], "static_permittivity_in_r2SCAN_xx_yy_zz": [8.8, 8.8, 9.7], "supercells": {"small": {"atoms": 72, "nearest_image_Å": 10}, "main": {"atoms": 140, "nearest_image_Å": 12.4, "matrix": [[2, 4, -1], [1, -3, -1], [-4, -3, -1]], "k_point": [0.23, -0.23, 0.25]}, "large": {"atoms": 280, "nearest_image_Å": 16}}}, "run_times": ["search of many r²SCAN relaxations, four at a time, in the small cell, 10 runs (71 to 72 atoms): 297 to 1,036 s each on 16 vCPUs (AMD EPYC).", "r²SCAN relaxation, in the main cell, 20 runs: 40 to 230 s each on 8 vCPUs (AMD EPYC, Intel Xeon).", "HSE06 band edges, in the primitive cell (4 atoms): 8 s on 32 vCPUs (AMD EPYC).", "r²SCAN band edges, in the primitive cell, 2 runs (4 atoms): 5 to 10 s each on 32 vCPUs (AMD EPYC).", "HSE06 relaxation, in the main cell, 7 runs: 5 to 11 s each on one H100.", "r²SCAN relaxation, in the large cell: 57 s on 32 vCPUs (AMD EPYC).", "r²SCAN relaxation, in the large cell, 2 runs: 5 s each on one H100.", "PBE0 relaxation, in the main cell, 3 runs: 5 to 6 s each on one H100.", "PBE0 band edges, in the primitive cell (4 atoms): 7 s on 32 vCPUs (AMD EPYC)."]}